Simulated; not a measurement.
{"formula": "Rb2BaNpTe4", "space_group": "P2/m", "property": "orbital make-up of the electronic states", "method": {"name": "r²SCAN+rVV10, with Löwdin's projections of the states", "program": "our DFT code", "known_error": "In our tests on 61 crystals, our DFT code and VASP agreed within 0.05 eV on a centre and 1 point on a share nine times in ten, but another choice of orbitals often changes a share by 10 to 60% of itself, and typically moves a centre by 0.1 eV, or by 0.3 for an early metal's d and 0.7 for a metal's p."}, "notes": ["Our DFT code projects the states on free atoms' orbitals, made orthogonal by Löwdin's method, and our own script averages over energy, so counts and shares are approximate.", "A shell's centre is the mean energy of the middle 80% of its filled states, over all its element's atoms, and its marks are the means around their 10% and 90% points. Its count includes its share of the bonds, so a formally empty shell has one too.", "Energies are from the valence-band top, and states are counted down to −12 eV, or −17 for Rb 4p, Ba 5p, Np 6d, Te 5s and Te 5p. A shell may have gaps between its marks, so its centre is a mean and needn't be a level. Weight in a distant band can pull a mark far out, and the centre too.", "In reality the 5f states of Np are much changed by spin–orbit coupling and by correlation, which are left out, so their figures are only a rough guide.", "The shares of the highest filled and the lowest empty state are means over any states that are degenerate with them. Those within 0.3 eV can differ, since a flatter band nearby can outweigh that state.", "The rest of the states lies in shells that aren't named, such as most elements' outer s, or in no orbital, as between the atoms. Most metals' empty p shells aren't projected on, so their neighbours' counts and shares take in part of that weight.", "The empty d shell of Ba is projected on for the shares, and not for the counts.", "The d shells of Ba and Np are wide enough to take in part of the neighbours' states, so their weight in the filled states can be too high.", "These states are calculated without spin–orbit coupling, which would split Ba 5p, Rb 4p and Te 5p.", "The remaining notes are on the crystal's structure and ground state.", "A partly filled 5f shell has several states in r²SCAN, and a calculation can end in one that is up to 0.1 eV per atom above the lowest, with another gap and another ranking of the magnetic orders.", "The ground state's moments on neptunium are the spins alone, without the orbital moments that spin–orbit coupling brings. The real moments on neptunium, and their order, may be quite different, or they may vanish.", "r²SCAN+rVV10 can choose the wrong magnetic order, or give one to a crystal that really has none."], "caution": "The crystal's structure or ground state is in some doubt; see the notes after the results.", "values": {"filled_shells": {"Rb 4p": {"electrons_per_atom": 6.0, "centre_eV": -11.0, "lower_mark_eV": -11.4, "upper_mark_eV": -10.3}, "Ba 5p": {"electrons_per_atom": 6.0, "centre_eV": -12.6, "lower_mark_eV": -12.7, "upper_mark_eV": -11.8}, "Np 6d": {"electrons_per_atom": 2.2, "centre_eV": null, "lower_mark_eV": null, "upper_mark_eV": -1.1}, "Np 5f": {"electrons_per_atom": 4.0, "centre_eV": -1.1, "lower_mark_eV": -1.6, "upper_mark_eV": -0.4}, "Te 5s": {"electrons_per_atom": 1.8, "centre_eV": -9.71, "lower_mark_eV": -10.6, "upper_mark_eV": -9.3}, "Te 5p": {"electrons_per_atom": 4.9, "centre_eV": -1.3, "lower_mark_eV": -2.3, "upper_mark_eV": -0.5}}, "shares_within_0.3_eV_of_the_valence_band_top_percent": {"Te 5p": 72, "Np 5f": 22, "Ba 5d": 3, "Np 6d": 1, "the rest": 3}, "shares_within_0.3_eV_of_the_conduction_band_bottom_percent": {"Np 5f": 76, "Te 5p": 19, "Np 6d": 2, "Ba 5d": 1, "the rest": 2}, "shares_of_the_highest_filled_state_percent": {"Te 5p": 66, "Np 5f": 32, "the rest": 2}, "shares_of_the_lowest_empty_state_percent": {"Np 5f": 89, "Te 5p": 7, "Ba 5d": 2, "Te 5s": 1, "the rest": 2}}, "structure": {"cell": {"a": 8.455, "b": 4.709, "c": 8.731, "beta": 107.49}, "sites": [["Rb", "1a", 0, 0, 0], ["Rb", "1e", 0.5, 0.5, 0], ["Ba", "1f", 0, 0.5, 0.5], ["Np", "1g", 0.5, 0, 0.5], ["Te", "2m", 0.2718, 0, 0.7113], ["Te", "2n", 0.2905, 0.5, 0.2981]], "relaxed_in": "r²SCAN+rVV10", "starting_structure": "a calculated one from the Alexandria database"}, "ground_state": {"method": "r²SCAN+rVV10", "program": "our DFT code", "energy_above_hull_meV_per_atom": 67, "magnetic_order": "antiferromagnetic"}, "notes_on_the_results": {"notes": ["Part of Np 6d lies far down, among the s bands, which pull its lower mark down to −9.7 eV, and can pull its centre too, which comes out at −2.65 eV, so neither is given as a value.", "The highest energy at which Rb 4p holds most of the states is −10.45 eV, with no empty range between that and the next filled states. The highest energy at which Ba 5p holds most of the states is −12.40 eV, and the next band begins 0.85 eV above that.", "The remaining notes are on the crystal's structure and ground state.", "In r²SCAN+rVV10, a gap as narrow as this crystal's is often half the real one, or less."]}, "run_times": {"this_property": ["Our DFT code, r²SCAN+rVV10 single point with density of states, 2 runs (16 atoms, 72 k-points, 336-point k-mesh for the density of states, spin-polarised): 4.3 to 5.8 min each on 16 vCPUs (Intel Xeon).", "Of these, the runs added for the analysis of the shells (methods run: r²SCAN+rVV10) used 69 vCPU-minutes.", "Of these, the runs added for the analysis of the band edges (methods run: r²SCAN+rVV10) used 92 vCPU-minutes.", "A calculation may also rest on runs that weren't added for it."]}}